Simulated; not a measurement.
{"formula": "Rb4MnBr7", "space_group": "C2/m", "property": "relaxed structure and formation energy", "method": {"name": "r²SCAN+U+rVV10 (U = 1.7 eV on Mn)", "program": "dft", "known_error": "On oxides and halides with a U in our tests, it missed measured formation enthalpies by 0.03 eV per atom and volumes by 2% on average. Its competing phases and elements may have used any of our builds. Put on one zero, their energies agreed within 0.13 meV per atom in nine of ten, but about one magnetic run in fifty ended in another state."}, "notes": ["A learned potential took the relaxation's first steps, and DFT finished it. No distortion of lower symmetry was looked for, except any that an order of spins or orbitals brings, so the crystal may be unstable against one.", "The hull is built from a list of measured and predicted phases of these elements, in the same method. Most of those were relaxed by a learned potential and then loosely by DFT, which in a few left the potential's cell as it was.", "The energies of the metals with a U, and of O₂, F₂ and Cl₂, each have a shift that is fitted to measured formation enthalpies.", "A label such as Rb1 counts that element's sites, in the structure's order.", "The formation energy is relative to bcc Rb, Mn's fitted energy and solid Br₂.", "Our list of phases has no other structure of this formula, so none was compared.", "Its gap is called direct or indirect in the zone of the magnetic cell, which is twice as large as the crystal's primitive cell and folds its bands.", "In our tests on five chlorides and bromides, the gap in r²SCAN with a U was up to 1.5 eV too narrow.", "r²SCAN+U+rVV10 can choose the wrong magnetic order, or give one to a crystal that really has none."], "caution": "Some of these results are doubtful; see the notes after them.", "structure": {"cell": {"a": 16.625, "b": 5.481, "c": 11.136, "beta": 121.71}, "sites": [["Rb", "4i", 0.2783, 0, 0.6888], ["Rb", "4i", 0.4259, 0, 0.2313], ["Mn", "2a", 0, 0, 0], ["Br", "2b", 0, 0.5, 0], ["Br", "4i", 0.0697, 0, 0.2579], ["Br", "4i", 0.1636, 0, 0.0322], ["Br", "4i", 0.3585, 0, 0.4626]], "relaxed_in": "r²SCAN+U+rVV10 (U = 1.7 eV on Mn)", "before_relaxation": {"source": "a calculated one from the Alexandria database", "space_group": "C2/m", "cell": {"a": 17.942, "b": 5.614, "c": 11.182, "beta": 120.12}, "sites": [["Rb", "4i", 0.2837, 0, 0.6962], ["Rb", "4i", 0.448, 0, 0.2559], ["Mn", "2a", 0, 0, 0], ["Br", "2b", 0, 0.5, 0], ["Br", "4i", 0.0735, 0, 0.254], ["Br", "4i", 0.1423, 0, 0.0077], ["Br", "4i", 0.3497, 0, 0.4445]]}}, "values": {"formation_energy_eV_per_atom": -1.62, "energy_above_hull_meV_per_atom": 51, "band_gap_eV": 0.6, "gap_is_direct": false, "least_direct_gap_eV": 0.64, "density_g_per_cm3": 3.68, "volume_Å3_per_atom": 35.97, "magnetic_order": "antiferromagnetic", "kind_of_order_is_decided_in_this_method": true, "net_moment_μB_per_formula_unit": 0.0, "dimensions_of_bonding": 3, "is_polar": false, "nearest_neighbours_Å": {"Mn–Br": 2.47, "Rb–Br": 3.3}, "neighbours": {"Rb1": "9 Br at 3.39 to 4.19 Å", "Rb2": "8 Br at 3.30 to 3.71 Å", "Mn": "6 Br (2 at 2.47, 2 at 2.55 and 2 at 2.74 Å) [MnBr₆ octahedron, uneven bonds]", "Br1": "2 Mn at 2.74 Å (180° apart) and 4 Rb (2 at 3.39 and 2 at 3.49 Å)", "Br2": "1 Mn at 2.47 Å and 5 Rb (2 at 3.55, 2 at 3.56 and 1 at 4.19 Å)", "Br3": "1 Mn at 2.55 Å and 5 Rb (3 at 3.71 and 2 at 3.87 Å)", "Br4": "5 Rb (1 at 3.30, 2 at 3.39 and 2 at 3.41 Å)"}, "lowest_mixture_of_other_formulas": [{"formula": "Rb4MnBr6", "space_group": "R-3c", "share_of_atoms": 0.764, "formation_energy_eV_per_atom": -1.812, "structure_is_by_analogy": true}, {"formula": "RbBr3", "space_group": "Pnma", "share_of_atoms": 0.167, "formation_energy_eV_per_atom": -1.063, "structure_is_by_analogy": true}, {"formula": "RbMnBr3", "space_group": "Pnma", "share_of_atoms": 0.069, "formation_energy_eV_per_atom": -1.585, "structure_is_by_analogy": true}], "energy_above_that_mixture_meV_per_atom": 51}, "notes_on_the_results": {"notes": ["Through its 6 Br, Mn shares corners with 2 Mn (Mn–Br–Mn 180°). That count leaves out Rb.", "Occupations of the d shells' natural orbitals, out of 1 for each spin, with U = 1.7 eV on Mn: Mn, majority 1.00 × 3, 0.99, 0.74 and minority 0.22, 0.14, 0.05 × 2, 0.04.", "The electrons with a U may settle in several states, and this is the lowest that a search found in this cell."]}, "run_times": {"relaxation_and_ground_state": ["The learned potential PET-OMat, first guess at the structure, which DFT may not use (12 atoms): 13 s on 4 vCPUs (AMD EPYC).", "r²SCAN+U+rVV10 single point, 2 runs (12 atoms, 24 k-points, spin-polarised): 24 to 27 s each on 4 vCPUs (Intel Xeon).", "r²SCAN+U+rVV10 single point, 18 runs (spin-polarised): from 4 s (12 atoms, 36 k-points, light settings) to 28 s (24 atoms, 25 k-points, light settings) on 16 vCPUs, summing to 3.5 min.", "r²SCAN+U+rVV10 search for the lowest filling of the orbitals, 2 runs (spin-polarised, light settings): 36 s (12 atoms, 9 k-points) and 57 s (24 atoms, 4 k-points) on 4 vCPUs (Intel Xeon).", "r²SCAN+U+rVV10 relaxation, 6 runs (spin-polarised): from 16 s (12 atoms, 48 k-points, 2 steps) to 59 s (24 atoms, 60 k-points, 2 steps) on 16 vCPUs, summing to 3.6 min.", "r²SCAN+U+rVV10 single point with band energies, 3 runs (24 atoms, 60 k-points, spin-polarised): from 45 s (bands at 15 k-points) to 2.6 min (bands at 126 k-points) on 16 vCPUs (Intel Xeon), summing to 4.3 min.", "Together these used 3.2 vCPU-hours."]}}